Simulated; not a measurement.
{"formula": "ThMn2Ge2", "space_group": "I4/mmm", "property": "orbital make-up of the electronic states", "method": {"name": "r²SCAN, with Löwdin's projections of the states", "program": "our DFT code", "known_error": "In our tests on 61 crystals, our DFT code and VASP agreed within 0.05 eV on a centre and 1 point on a share nine times in ten, but another choice of orbitals often changes a share by 10 to 60% of itself, and typically moves a centre by 0.1 eV, or by 0.3 for an early metal's d and 0.7 for a metal's p."}, "notes": ["Our DFT code projects the states on free atoms' orbitals, made orthogonal by Löwdin's method, and our own script averages over energy, so counts and shares are approximate.", "A shell's centre is the mean energy of the middle 80% of its filled states, over all its element's atoms, and its marks are the means around their 10% and 90% points. Its count includes its share of the bonds, so a formally empty shell has one too.", "Energies are from the Fermi level, and states are counted down to −12 eV, or −17 for Th 6d, Ge 4s and Ge 4p. A shell may have gaps between its marks, so its centre is a mean and needn't be a level. Weight in a distant band can pull a mark far out, and the centre too.", "Densities of states are of both spins, and are converged to about 5%, except beside narrow peaks and in dips. Those at the Fermi level are averaged over about 0.1 eV, so beside a steep edge they take in its tail.", "The rest of the states lies in shells that aren't named, such as most elements' outer s, or in no orbital, as between the atoms. Most metals' empty p shells aren't projected on, so their neighbours' counts and shares take in part of that weight.", "The d shell of Th is wide enough to take in part of the neighbours' states, so its weight in the filled states and at the Fermi level can be too high.", "The f shell of Th is empty in the free atom, so its count is mixed in from other states, and its weight in the filled states and at the Fermi level depends much on the projection.", "These states are calculated without spin–orbit coupling, which would split Th 5f and Th 6d.", "The remaining notes are on the crystal's structure and ground state.", "r²SCAN can give a metal moments that are too large, or that the real one lacks, and can choose the wrong order.", "r²SCAN's large moments on Mn made several metals' volumes over 5% too large in our tests."], "structure": {"cell": {"a": 4.115, "c": 11.139}, "sites": [["Th", "2a", 0, 0, 0], ["Mn", "4d", 0, 0.5, 0.25], ["Ge", "4e", 0, 0, 0.3827]], "relaxed_in": "r²SCAN", "starting_structure": "a calculated one from the Materials Project"}, "values": {"filled_shells": {"Th 6d": {"electrons_per_atom": 3.0, "centre_eV": -2.68, "lower_mark_eV": -8.0, "upper_mark_eV": -0.4}, "Th 5f": {"electrons_per_atom": 0.5, "centre_eV": -1.79, "lower_mark_eV": -5.3, "upper_mark_eV": -0.3}, "Mn 3d": {"electrons_per_atom": 5.6, "centre_eV": -3.1, "lower_mark_eV": -4.4, "upper_mark_eV": -1.1}, "Ge 4s": {"electrons_per_atom": 1.4, "centre_eV": -9.19, "lower_mark_eV": -10.5, "upper_mark_eV": -4.9}, "Ge 4p": {"electrons_per_atom": 3.2, "centre_eV": -3.2, "lower_mark_eV": -5.7, "upper_mark_eV": -1.1}}, "states_at_the_fermi_level_per_eV_per_atom": 0.26, "mean_states_per_eV_per_atom_in_ranges_from_the_fermi_level": {"−1.5 to 0 eV": 0.52, "−0.3 to 0 eV": 0.39, "0 to 0.3 eV": 0.26, "0 to 1.5 eV": 0.81}, "shares_at_the_fermi_level_percent": {"Mn 3d": 41, "Th 6d": 30, "Ge 4p": 11, "Th 5f": 9, "Ge 4s": 2, "the rest": 7}, "states_at_the_fermi_level_per_eV_per_atom_of_its_element": {"Th 6d": 0.4, "Th 5f": 0.11, "Mn 3d": 0.27, "Ge 4s": 0.011, "Ge 4p": 0.074}}, "ground_state": {"method": "r²SCAN", "program": "our DFT code", "energy_above_hull_meV_per_atom": 0, "magnetic_order": "antiferromagnetic"}, "repeats": [{"of": "the analysis of the shells", "report": ["Our own script projected VASP's r²SCAN states of our DFT code's structure on free atoms' orbitals, made orthogonal by Löwdin's method, so counts and shares are approximate.", "Filled states per atom, of the shells that this analysis covers, with their centre, and in brackets their mean energies around the 10% and the 90% mark: Th 6d, 3.0 electrons at −2.73 eV (−8.08 to −0.40); Th 5f, 0.5 electrons at −1.80 eV (−5.33 to −0.34); Mn 3d, 5.6 electrons at −3.10 eV (−4.38 to −1.06); Ge 4s, 1.3 electrons at −9.18 eV (−10.51 to −4.76); Ge 4p, 3.2 electrons at −3.21 eV (−5.77 to −1.13).", "Energies are from the Fermi level, and states are counted down to −12 eV, or −17 for Th 6d, Ge 4s and Ge 4p. A shell may have gaps between its marks, and a little weight in a distant band can pull either one far out. The d shell of Th is wide enough to take in part of its neighbours' states, so its count can be too high. The f shell of Th is empty in the free atom, so what is counted in it is mixed in from other states, and depends much on the projection."]}, {"of": "the analysis of the Fermi level", "report": ["Our own script projected VASP's r²SCAN states of our DFT code's structure on free atoms' orbitals, made orthogonal by Löwdin's method, so counts and shares are approximate.", "States at the Fermi level, per eV and per atom of each element: Th 6d 0.397, Th 5f 0.111, Mn 3d 0.273, Ge 4s 0.011 and Ge 4p 0.074. So the states there are 30% Th 6d, 8% Th 5f, 41% Mn 3d, 2% Ge 4s, 11% Ge 4p and 7% in other orbitals. The d shell of Th is wide enough to take in part of its neighbours' states, so its share can be too high. The f shell of Th is empty in the free atom, so its share depends much on the projection.", "All the states, of both spins, per eV and atom: 0.264 at the Fermi level. Below it they average 0.377 over 0.3 eV and 0.519 over 1.5 eV, and above it 0.254 and 0.800.", "Within 1.5 eV of the Fermi level, and averaged over about 0.1 eV, that density is highest (1.95) at the upper end of that range. It is lowest (0.25) at +0.10 eV."]}], "notes_on_the_results": {"notes": ["Within 1.5 eV of the Fermi level the density of states, per eV and atom and averaged over about 0.1 eV, is highest (1.97) at the upper end of that range. Within 1.5 eV of the Fermi level it is lowest (0.26) at +0.10 eV."]}, "run_times": {"this_property": ["Our DFT code, r²SCAN single point with density of states (10 atoms, 324 k-points, 1,536-point k-mesh for the density of states, spin-polarised): 25 s on 16 vCPUs (AMD EPYC)."]}}